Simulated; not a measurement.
{"material": "VPt₃ on In₂AsP(110)", "family": "metallic compounds on III–V and II–VI semiconductors", "design": {"semiconductor": "In2AsP", "face": "(110)", "contact": "VPt3"}, "name": "VPt₃ on In₂AsP(110)", "semiconductor": "In2AsP", "semiconductor_face": "(110)", "contact": "VPt3", "contact_structure": "relaxed from COD 2311011", "contact_space_group": "I4/mmm", "spin": "none, so any magnetic order is left out", "terminating_element": null, "segregated_element": null, "method": "Periodic cells of alternating semiconductor and contact, each with two interfaces and its own orientation of the contact, which takes the strain. The learned potential PET-MAD chose each cell's endings and arrangement. Our DFT code then relaxed all but the semiconductor's middle in r²SCAN (PAW, 480 eV). A barrier joins r²SCAN's Fermi level to the bulk's HSE06 band edges through the electrostatic potential in that middle, with spin–orbit coupling in the valence edge. It and the interface energy are means of the cell's two interfaces. The interface energy is against the bulk semiconductor and the strained contact, whose strain energy is the learned potential's, at the chemical potentials given, which are in the middle of any range that is left free, and against the pure element for any added atoms. That with no reservoir has each cell at the potentials that favour it least, of those that the two crystals allow with the difference between the two mixed elements held as given. A relaxation has settled once its forces are under 0.12 eV/Å and the next step promises under 0.03 eV, or once they are under 0.35 eV/Å and two steps have gained under 0.03 eV.", "check_against_measurements": {"summary": "This method failed its comparison with measurements on such contacts. Against 47 published barriers of cleanly laid contacts on III–V crystals, nearly all pure metals and two on an antimony-covered face, it was 0.30 eV off (root mean square), and 0.19 eV too low on average. The difference between two contacts on one crystal was 0.22 eV off, which is worse than the 0.17 eV of predicting none, though the difference between two semiconductors under one metal did beat that. These compounds, the ordered alloys and interface energies are unchecked. So these values are this method's, and aren't known to be a real contact's.", "properties": {}}, "notes": ["arsenic's chemical potential is against its layers as r²SCAN relaxed them, which lie much further apart than in grey arsenic", "every interface is clean and at 0 K; the search lets the outer 3 to 4 Å of each crystal mix, which for a reactive metal can take up most or all of the contact, as that may be only 11 Å thick", "the search is short and can miss the lowest arrangement, and the barriers have no image lowering or band bending", "the k-mesh is shifted to leave out the zone's centre, so states at a band's very edge aren't sampled; a negative barrier means that the Fermi level lies in the band, and its size is rough", "VASP supplied the band edges' small steps from the k-mesh to the true extrema, and the spin–orbit shift", "the two mixed elements' chemical potentials differ as the energies of formation of InAs and InP do, or as nearly as the contact allows", "In₂AsP is an ordered crystal, which stands for the alloy with equal parts"], "caution": "Some of these results are doubtful; see the notes after them.", "electron_barrier_eV": 0.17, "hole_barrier_eV": 0.58, "hse06_band_gap_eV": 0.75, "interface_energy_J_per_m2": 0.36, "interface_energy_with_no_reservoir_J_per_m2": 0.77, "values_are": "means over the cells", "cells_without_a_result": 0, "barrier_standard_error_eV": 0.14, "barrier_standard_error_is": "from the 0.14 eV by which such a contact's cells usually scatter", "chemical_potentials_against_the_elements_eV": {"In": -0.37, "As": -0.39, "P": -0.37, "V": -0.98, "Pt": -0.33}, "cells": [{"contact_face": "(101)", "contact_strains_percent": [3.5, -2.7], "area_angstrom2": 51.0, "formula": "As12In26P15Pt34V9", "electron_barrier_eV": 0.17, "hole_barrier_eV": 0.58, "interface_energy_J_per_m2": 0.36, "k_mesh": [4, 4, 1], "largest_force_eV_per_angstrom": 0.09, "relaxation_settled": true, "thickest_mixed_layer_angstrom": 2.0, "contact_atoms": 43, "contact_atoms_over_3.6_angstrom_from_the_semiconductors": 19, "structure_from_the_learned_potential": {"lattice_angstrom": [[4.248, 6.001, 0.0], [-4.248, 6.001, 0.0], [-1.3, -3.753, 40.004]], "species": ["V", "V", "V", "Pt", "Pt", "Pt", "P", "Pt", "P", "P", "Pt", "Pt", "Pt", "In", "In", "In", "In", "As", "As", "P", "In", "In", "P", "As", "As", "In", "In", "In", "P", "In", "P", "As", "As", "In", "In", "In", "P", "In", "P", "As", "As", "In", "In", "In", "P", "In", "P", "In", "As", "As", "In", "P", "In", "In", "P", "As", "In", "As", "In", "P", "In", "Pt", "Pt", "P", "Pt", "Pt", "Pt", "In", "Pt", "Pt", "Pt", "Pt", "V", "V", "V", "Pt", "Pt", "Pt", "Pt", "Pt", "Pt", "Pt", "Pt", "Pt", "V", "V", "V", "Pt", "Pt", "Pt", "Pt", "Pt", "Pt", "Pt", "Pt", "Pt"], "cartesian_positions_angstrom": [[2.178, 5.024, -15.533], [-2.082, 7.075, -15.168], [-2.128, 3.153, -15.132], [-0.576, 9.036, -14.368], [-0.644, 1.056, -14.305], [-0.08, 5.049, -14.167], [0.536, 2.89, -13.646], [-2.628, 5.415, -13.293], [2.128, 5.524, -13.283], [1.258, 9.133, -12.881], [-2.084, 7.972, -12.294], [-0.64, 10.3, -11.947], [2.163, 7.323, -11.84], [-0.354, 6.08, -11.6], [0.369, 0.621, -10.946], [2.078, 3.016, -9.751], [2.259, 8.707, -9.578], [-0.067, 4.524, -9.519], [0.146, 10.328, -9.457], [-2.136, 7.581, -7.512], [-0.053, 6.073, -7.416], [0.017, 0.091, -7.394], [2.111, 7.453, -7.365], [0.0, 10.502, -5.309], [0.0, 4.501, -5.309], [-2.124, 8.954, -5.309], [2.124, 8.954, -5.309], [0.0, 0.047, -3.186], [-2.124, 7.501, -3.186], [0.0, 6.048, -3.186], [2.124, 7.501, -3.186], [0.0, 10.502, -1.062], [0.0, 4.501, -1.062], [-2.124, 8.954, -1.062], [2.124, 8.954, -1.062], [0.0, 0.047, 1.062], [-2.124, 7.501, 1.062], [0.0, 6.048, 1.062], [2.124, 7.501, 1.062], [0.0, 10.502, 3.186], [0.0, 4.501, 3.186], [-2.124, 8.954, 3.186], [2.124, 8.954, 3.186], [0.0, 0.047, 5.309], [-2.124, 7.501, 5.309], [0.0, 6.048, 5.309], [2.124, 7.501, 5.309], [-2.127, 8.961, 7.407], [-0.009, 4.485, 7.428], [-0.007, 10.505, 7.434], [2.109, 8.939, 7.459], [-2.108, 7.475, 9.488], [-0.025, 0.092, 9.531], [0.006, 6.025, 9.557], [2.086, 7.529, 9.623], [-0.036, 4.382, 11.625], [-2.14, 8.84, 11.647], [-0.022, 10.523, 11.67], [2.089, 8.797, 11.92], [-0.041, 0.138, 13.363], [0.151, 5.815, 13.78], [-2.316, 7.212, 13.758], [2.388, 7.358, 14.105], [-1.903, 9.274, 14.793], [-0.614, 11.103, 15.357], [-0.028, 7.941, 15.42], [0.205, 2.727, 15.549], [-2.343, 3.809, 15.736], [-2.616, 6.446, 16.382], [-0.115, 5.315, 16.549], [2.468, 7.25, 16.932], [-1.705, 9.312, 17.141], [-0.007, 11.369, 17.972], [-0.081, 7.397, 18.0], [-0.098, 3.195, 18.007], [-2.579, 7.362, 18.887], [1.659, 5.31, 18.72], [1.605, 9.31, 18.624], [-0.892, 9.344, 19.705], [-0.958, 1.291, 19.541], [-0.928, 5.288, 19.41], [0.747, 3.356, 20.505], [0.782, 7.281, 20.53], [-3.419, 5.298, 20.488], [-1.741, 3.332, 21.313], [-1.722, 7.326, 21.423], [2.492, 5.3, 21.298], [-0.106, 1.312, 22.122], [-0.002, 5.33, 22.249], [0.022, 9.278, 22.26], [1.67, 3.297, 23.062], [1.702, 7.311, 23.234], [-2.549, 5.301, 23.056], [-0.872, 3.332, 24.022], [-0.843, 7.321, 24.055], [3.399, 5.268, 23.94]]}, "structure_relaxed_in_r2scan": {"lattice_angstrom": [[4.248, 6.001, 0.0], [-4.248, 6.001, 0.0], [-1.364, -3.692, 40.011]], "species": ["V", "V", "V", "Pt", "Pt", "Pt", "P", "Pt", "P", "P", "Pt", "Pt", "Pt", "In", "In", "In", "In", "As", "As", "P", "In", "In", "P", "As", "As", "In", "In", "In", "P", "In", "P", "As", "As", "In", "In", "In", "P", "In", "P", "As", "As", "In", "In", "In", "P", "In", "P", "In", "As", "As", "In", "P", "In", "In", "P", "As", "In", "As", "In", "P", "In", "Pt", "Pt", "P", "Pt", "Pt", "Pt", "In", "Pt", "Pt", "Pt", "Pt", "V", "V", "V", "Pt", "Pt", "Pt", "Pt", "Pt", "Pt", "Pt", "Pt", "Pt", "V", "V", "V", "Pt", "Pt", "Pt", "Pt", "Pt", "Pt", "Pt", "Pt", "Pt"], "cartesian_positions_angstrom": [[2.218, 4.975, -15.474], [-1.98, 6.956, -15.216], [-2.095, 3.056, -15.177], [-0.602, 9.002, -14.396], [-0.586, 0.996, -14.326], [-0.091, 5.043, -14.179], [0.488, 2.892, -13.642], [-2.636, 5.391, -13.279], [2.093, 5.551, -13.246], [1.219, 9.127, -12.953], [-2.138, 7.989, -12.308], [-0.649, 10.29, -11.991], [2.101, 7.372, -11.84], [-0.38, 6.109, -11.622], [0.301, 0.633, -10.984], [2.071, 3.009, -9.748], [2.256, 8.75, -9.569], [-0.05, 4.551, -9.535], [0.116, 10.341, -9.464], [-2.141, 7.574, -7.495], [-0.047, 6.073, -7.419], [0.004, 0.084, -7.394], [2.112, 7.464, -7.359], [0.0, 10.502, -5.309], [0.0, 4.501, -5.309], [-2.124, 8.954, -5.309], [2.124, 8.954, -5.309], [0.0, 0.047, -3.186], [-2.124, 7.501, -3.186], [0.0, 6.048, -3.186], [2.124, 7.501, -3.186], [0.0, 10.502, -1.062], [0.0, 4.501, -1.062], [-2.124, 8.954, -1.062], [2.124, 8.954, -1.062], [0.0, 0.047, 1.062], [-2.124, 7.501, 1.062], [0.0, 6.048, 1.062], [2.124, 7.501, 1.062], [0.0, 10.502, 3.186], [0.0, 4.501, 3.186], [-2.124, 8.954, 3.186], [2.124, 8.954, 3.186], [0.0, 0.047, 5.309], [-2.124, 7.501, 5.309], [0.0, 6.048, 5.309], [2.124, 7.501, 5.309], [-2.13, 8.974, 7.4], [-0.015, 4.5, 7.436], [-0.008, 10.518, 7.437], [2.107, 8.946, 7.454], [-2.113, 7.496, 9.481], [-0.022, 0.097, 9.536], [0.002, 6.036, 9.568], [2.086, 7.537, 9.608], [-0.065, 4.411, 11.65], [-2.153, 8.89, 11.629], [-0.007, 10.526, 11.661], [2.092, 8.763, 11.932], [-0.021, 0.132, 13.366], [0.202, 5.782, 13.823], [-2.304, 7.23, 13.71], [2.417, 7.329, 14.115], [-1.884, 9.255, 14.816], [-0.6, 11.075, 15.364], [-0.034, 7.91, 15.448], [0.22, 2.664, 15.589], [-2.322, 3.784, 15.747], [-2.554, 6.419, 16.337], [-0.052, 5.294, 16.565], [2.45, 7.254, 16.955], [-1.689, 9.302, 17.146], [0.033, 11.348, 17.959], [-0.097, 7.408, 18.01], [-0.137, 3.211, 18.003], [-2.585, 7.36, 18.847], [1.689, 5.3, 18.748], [1.611, 9.291, 18.694], [-0.908, 9.331, 19.723], [-0.935, 1.263, 19.547], [-0.912, 5.299, 19.391], [0.719, 3.335, 20.472], [0.784, 7.283, 20.52], [-3.424, 5.296, 20.451], [-1.74, 3.335, 21.328], [-1.731, 7.304, 21.377], [2.479, 5.317, 21.31], [-0.084, 1.29, 22.162], [0.007, 5.33, 22.258], [0.025, 9.268, 22.287], [1.67, 3.278, 23.03], [1.7, 7.29, 23.216], [-2.561, 5.314, 23.013], [-0.897, 3.344, 23.984], [-0.881, 7.314, 24.032], [3.41, 5.24, 23.985]]}}], "notes_on_the_results": {"notes": ["in its cell the two crystals have mixed, so the interface isn't abrupt: the barrier there is that of the mixed layer found, and not of the contact's own crystal and face, and the interface energy includes the heat of that reaction, as far as this thin cell and short search let it go", "the search could add or remove atoms at the chemical potentials given, as if from a reservoir, and the interface energy includes what that gained; had the two crystals been their only source, with pure elements left over or the alloy's proportions shifted, the same cells would give 0.77 J/m², or less if those elements reacted in turn"]}, "run_times": ["structure search with the learned potential PET-MAD, 2 runs (96 to 151 atoms): 604 to 1,463 s each on 16 vCPUs (AMD EPYC).", "r²SCAN relaxation in our DFT code (96 atoms): 96 s on 16 vCPUs (AMD EPYC).", "r²SCAN single point in our DFT code (96 atoms): 313 s on 16 vCPUs (AMD EPYC)."]}